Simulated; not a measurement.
{"formula": "LiVMoO6", "space_group": "Cm", "property": "electric field gradients and quadrupole couplings", "method": {"name": "r²SCAN", "program": "dft", "known_error": "In our tests on 74 crystals, 83 quadrupole couplings of various elements lay typically 10% from the measured ones, and within 25% four times in five, though small ones can be far off."}, "notes": ["The gradients are for atoms at rest. Vzz is the tensor's principal value of largest size. A coupling is the size of eQVzz/h, for the isotope's tabulated quadrupole moment Q (Stone, IAEA, INDC(NDS)-0833, 2021). A site's number counts its element's sites in the structure's order.", "The remaining notes are on the crystal's structure and ground state.", "In a chromate or an alkali metal's vanadate, the gap in r²SCAN can be too wide, as four were by 15 to 23% in our tests."], "caution": "Some of these results are doubtful; see the notes after them.", "values": {"sites": {"Li": {"Vzz_1e21_V_per_m2": -0.172, "asymmetry": 0.8, "isotope": "7Li", "quadrupole_coupling_size_MHz": 0.166, "highest_NQR_line_MHz": 0.091}, "V": {"Vzz_1e21_V_per_m2": -4.78, "asymmetry": 0.65, "Vzz_axis": "at 53° to its shortest bond (to O)", "isotope": "51V", "quadrupole_coupling_size_MHz": 6.01, "highest_NQR_line_MHz": 1.23}, "Mo": {"Vzz_1e21_V_per_m2": 7.9, "asymmetry": 0.96, "isotope": "95Mo", "quadrupole_coupling_size_MHz": 4.2, "highest_NQR_line_MHz": 1.12}, "O1": {"Vzz_1e21_V_per_m2": -2.9, "asymmetry": 0.74, "isotope": "17O", "quadrupole_coupling_size_MHz": 1.79, "highest_NQR_line_MHz": 0.496}, "O2": {"Vzz_1e21_V_per_m2": 6.13, "asymmetry": 0.59, "isotope": "17O", "quadrupole_coupling_size_MHz": 3.79, "highest_NQR_line_MHz": 1.07}, "O3": {"Vzz_1e21_V_per_m2": -2.2, "asymmetry": 0.88, "isotope": "17O", "quadrupole_coupling_size_MHz": 1.36, "highest_NQR_line_MHz": 0.367}, "O4": {"Vzz_1e21_V_per_m2": 3.86, "asymmetry": 0.19, "isotope": "17O", "quadrupole_coupling_size_MHz": 2.39, "highest_NQR_line_MHz": 0.712}, "O5": {"Vzz_1e21_V_per_m2": -5.59, "asymmetry": 0.86, "isotope": "17O", "quadrupole_coupling_size_MHz": 3.46, "highest_NQR_line_MHz": 0.937}, "O6": {"Vzz_1e21_V_per_m2": 5.03, "asymmetry": 0.47, "isotope": "17O", "quadrupole_coupling_size_MHz": 3.11, "highest_NQR_line_MHz": 0.897}}}, "structure": {"cell": {"a": 9.334, "b": 3.628, "c": 6.659, "beta": 111.86}, "sites": [["Li", "2a", 0, 0, 0], ["V", "2a", 0.2105, 0, 0.6869], ["Mo", "2a", 0.8356, 0, 0.3796], ["O", "2a", 0.0456, 0, 0.7294], ["O", "2a", 0.3325, 0, 0.4698], ["O", "2a", 0.3503, 0, 0.9207], ["O", "2a", 0.6821, 0, 0.1404], ["O", "2a", 0.7175, 0, 0.5991], ["O", "2a", 0.9951, 0, 0.306]], "relaxed_in": "r²SCAN", "starting_structure": "a calculated one from the Materials Project"}, "ground_state": {"method": "r²SCAN", "program": "dft", "energy_above_hull_meV_per_atom": 11, "magnetic_order": "none"}, "notes_on_the_results": {"notes": ["By Löwdin's projections, V's d orbitals hold 3.24 electrons, and dxy + dx²−y² − (dxz + dyz)/2 − dz² is −0.19, with z along the axis of Vzz. These counts move charge from anions to cations, so they compare only between sites with like neighbours, and to about 0.03 electron. A positive imbalance makes Vzz more positive, but uneven p orbitals, which aren't counted, often outweigh it.", "Where the asymmetry is near 1, Vzz's sign and axis say little."]}, "run_times": {"this_property": ["r²SCAN single point with electric field gradients (9 atoms, 400 k-points): 36 s on 4 vCPUs (Intel Xeon).", "r²SCAN single point (9 atoms, 400 k-points): 43 s on 4 vCPUs (Intel Xeon).", "Together these used 5.3 vCPU-minutes."]}}